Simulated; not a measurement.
{"formula": "Na3TaF8", "space_group": "C2/c", "property": "band gap under pressure", "method": {"name": "r²SCAN, from cells of slightly less and more volume with the shape and atoms relaxed, at 0 K", "program": "dft", "known_error": "In our tests of r²SCAN on nine mostly stiff crystals without moments, the gap's dE/d ln V was on average 1.0 eV from the measured one and its dE/dP 7 meV per GPa, though a soft crystal's error per GPa can be many times that."}, "notes": ["The slopes leave out spin–orbit coupling, which can change them.", "The remaining notes are on the crystal's structure and ground state.", "The gap of a halide in r²SCAN is typically 25 to 35% too narrow, by our tests."], "caution": "The crystal's structure or ground state is in some doubt; see the notes after the results.", "structure": {"cell": {"a": 11.506, "b": 5.336, "c": 11.084, "beta": 120.81}, "sites": [["Na", "4c", 0.25, 0.25, 0], ["Na", "8f", 0.1352, 0.2421, 0.6008], ["Ta", "4e", 0, 0.3164, 0.25], ["F", "8f", 0.0575, 0.4614, 0.9174], ["F", "8f", 0.062, 0.1276, 0.1387], ["F", "8f", 0.1563, 0.1102, 0.3909], ["F", "8f", 0.1676, 0.487, 0.7858]], "relaxed_in": "r²SCAN", "starting_structure": "a measured one from the Crystallography Open Database"}, "values": {"gap_slope_with_pressure_meV_per_GPa": 26.2, "gap_slope_with_log_volume_eV": -1.27, "least_direct_gap_slope_with_log_volume_eV": -1.1, "hydrostatic_bulk_modulus_GPa": 48.6}, "ground_state": {"method": "r²SCAN", "program": "dft", "energy_above_hull_meV_per_atom": 0, "band_gap_eV": 5.65, "band_gap_with_spin_orbit_eV": 5.64, "magnetic_order": "none"}, "notes_on_the_results": {"notes": ["With 2% less and more volume (steps of 0.02 in ln V), and the shape and atoms relaxed, the pressure changes by +1.03 and −0.92 GPa, which is a bulk modulus of 48.6 GPa. Each 1% of volume changes a by 0.37%, b by 0.34% and c by 0.45%, and the angles too.", "The r²SCAN gap changes by +27 meV when squeezed and by −24 meV when stretched, so dE/d ln V is −1.27 eV and dE/dP is 26.2 meV per GPa.", "The least direct gap changes by +23 meV when squeezed and by −21 meV when stretched, so its dE/d ln V is −1.10 eV and its dE/dP is 22.7 meV per GPa.", "The remaining notes are on the crystal's structure and ground state.", "Learned potentials relaxed some other structures of this formula and put them higher, and DFT didn't calculate them, so one may still be lower."]}, "run_times": {"this_property": ["r²SCAN relaxation in a fixed cell, 9 runs (24 atoms, 144 k-points): from 12 s (1 step) to 25 s (4 steps) on 16 vCPUs (AMD EPYC), summing to 2.8 min.", "r²SCAN single point with band energies, 3 runs (24 atoms, 50 k-points): from 7 s to 12 s (both of those: bands at 50 k-points) on 16 vCPUs (AMD EPYC), summing to 28 s.", "Together these used 51 vCPU-minutes."]}}